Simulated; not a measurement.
{"formula": "BaAl4O7", "space_group": "Pmn2_1", "property": "lattice thermal conductivity", "of": {"temperature_K": 600}, "method": {"name": "the phonons' Boltzmann equation with three-phonon, four-phonon and isotope scattering, and wave-like tunnelling between branches, on forces from r²SCAN", "program": "The DFT code, phono3py 4.13 and FourPhonon 1.3, with our own scripts for the force constants", "known_error": "In our test of r²SCAN near 300 K on 7 crystals with such strongly damped phonons, it was typically a factor of 1.4 from the measured value, and mostly too low."}, "notes": ["The crystal is taken as perfectly ordered, and any mixing of its elements on one kind of site, as in a solid solution, would usually lower the conductivity, and greatly if their masses differ widely.", "The conductivity is a mean over directions, for the perfect lattice as it is at 0 K, whether or not that survives to this temperature.", "The force constants were fitted to the forces in 70 randomly displaced supercells, with Born charges found by perturbation theory with r²SCAN.", "The strongest bonds set the cubic forces' share, which says little of a loosely held atom.", "The carriers' medians are weighted by the heat that each mode carries, and that of the free path needn't be the product of the other two. These medians follow whichever modes still carry the heat, so more scattering can raise them.", "Branches are counted from the lowest at each wavevector.", "The phonons' mesh has 243 wavevectors, and a listed mode's share of the heat is that of all its equivalent wavevectors together. The modes nearest Γ also stand for the longer waves that the mesh misses, so their shares, and those of the lowest frequencies, depend on the mesh. The four-phonon rates are sampled at random, so the lifetime and share of a mode that is scattered mostly that way can be far off.", "Tunnelling between branches is in the conductivity, and is left out of the shares of the heat and of the medians.", "Wavevectors q are in the reciprocal axes of the conventional cell.", "The remaining notes are on the crystal's structure and ground state.", "The gap in r²SCAN is typically 20 to 30% too narrow, by our tests."], "caution": "Some of these results are doubtful; see the notes after them.", "structure": {"cell": {"a": 12.823, "b": 5.151, "c": 4.902}, "sites": [["Ba", "2a", 0, 0.1774, 0], ["Al", "4b", 0.1188, 0.6794, 0.4802], ["Al", "4b", 0.2495, 0.1781, 0.4708], ["O", "2a", 0, 0.7966, 0.3668], ["O", "4b", 0.1324, 0.735, 0.8288], ["O", "4b", 0.1365, 0.3515, 0.4076], ["O", "4b", 0.2232, 0.8641, 0.3259]], "relaxed_in": "r²SCAN", "starting_structure": "a calculated one from the Alexandria database"}, "values": {"conductivity_W_per_m_K": 1.8, "conductivity_by_axis_W_per_m_K": {"a": 1.3, "b": 1.9, "c": 2.2}, "isotopically_pure_conductivity_W_per_m_K": 1.8, "conductivity_in_100_nm_grains_W_per_m_K": 1.8, "conductivity_by_axis_within_one_100_nm_grain_W_per_m_K": {"a": 1.3, "b": 1.9, "c": 2.1}, "frequency_below_which_heat_is_carried_in_100_nm_grains_cm-1": {"50%": 280, "90%": 592}, "percent_of_heat_by_the_lowest_three_branches_in_100_nm_grains": 17, "lattice_thermal_diffusivity_mm2_per_s": 0.67, "isochoric_heat_capacity_MJ_per_m3_K": 2.71, "heat_carriers": {"median_free_path_nm": 1.3, "median_speed_km_per_s": 2.1, "median_lifetime_ps": 0.67, "percent_of_heat_capacity_that_carries_half_the_heat": 11}, "frequency_below_which_heat_is_carried_cm-1": {"50%": 270, "90%": 588}, "percent_of_heat_by_frequency_cm-1": {"0 to 100": 24, "100 to 200": 12, "200 to 300": 18, "300 to 400": 19, "400 to 500": 11, "500 to 600": 7, "600 to 700": 3, "700 to 800": 3, "over 800": 3}, "percent_of_heat_by_branch": {"1": 7, "2": 9, "3": 3, "4": 1, "5": 2, "6": 1, "7 to 72": 77}, "modes_that_carry_the_most_heat": [{"branch": 2, "at": "q = (0, 1/9, 0)", "equivalent_wavevectors": 2, "frequency_cm-1": 23, "speed_km_per_s": 3.1, "lifetime_ps": 10, "percent_of_heat": 1.5}, {"branch": 3, "at": "q = (0, 1/9, 0)", "equivalent_wavevectors": 2, "frequency_cm-1": 36, "speed_km_per_s": 4.3, "lifetime_ps": 5.1, "percent_of_heat": 1.4}, {"branch": 2, "at": "q = (1/3, 0, 0)", "equivalent_wavevectors": 2, "frequency_cm-1": 28, "speed_km_per_s": 3.1, "lifetime_ps": 6.5, "percent_of_heat": 1.4}, {"branch": 2, "at": "q = (0, 0, 1/9)", "equivalent_wavevectors": 2, "frequency_cm-1": 25, "speed_km_per_s": 3.1, "lifetime_ps": 8.1, "percent_of_heat": 1.3}, {"branch": 2, "at": "q = (1/3, 1/9, 1/9)", "equivalent_wavevectors": 8, "frequency_cm-1": 43, "speed_km_per_s": 2.5, "lifetime_ps": 3.5, "percent_of_heat": 1.2}, {"branch": 1, "at": "q = (0, 1/9, 0)", "equivalent_wavevectors": 2, "frequency_cm-1": 20, "speed_km_per_s": 2.8, "lifetime_ps": 9.3, "percent_of_heat": 1.1}, {"branch": 1, "at": "q = (0, 1/9, 1/9)", "equivalent_wavevectors": 4, "frequency_cm-1": 32, "speed_km_per_s": 2.8, "lifetime_ps": 4.8, "percent_of_heat": 1.1}, {"branch": 1, "at": "q = (1/3, 1/9, 0)", "equivalent_wavevectors": 4, "frequency_cm-1": 36, "speed_km_per_s": 2.9, "lifetime_ps": 3.7, "percent_of_heat": 1.0}], "heat_capacity_weighted_anharmonic_linewidth_percent_of_frequency": 4.7, "cubic_forces_at_classical_thermal_displacements_percent_of_harmonic": 21, "four_phonon_percent_of_heat_carrying_phonons_scattering": 18, "tunnelling_percent_of_conductivity": 39}, "ground_state": {"method": "r²SCAN", "program": "dft", "energy_above_hull_meV_per_atom": 38, "magnetic_order": "none"}, "notes_on_the_results": {"notes": ["The conductivity would be 14% higher without four-phonon scattering, and unchanged in the relaxation-time approximation.", "Our own correction for the longest sound waves, which phono3py's mesh samples poorly, gives 4% of the conductivity.", "The grains' walls are taken to scatter every phonon. The conductivity in grains includes 0.70 W/(m K) of tunnelling, which was calculated again with the walls' scattering added to the modes' widths. The values by axis within one grain include tunnelling.", "Tunnelling isn't calculated again for the mean values without four-phonon scattering and with one isotope of each element, but is held at 0.70 W/(m K).", "By the fitted force constants, the lowest optical mode at Γ is 51 cm⁻¹, moving the atoms mostly along b, with 96% of its kinetic energy on Ba; and the lowest mode of the waves that double the cell, at q = (1/2, 0, 0), is 35 cm⁻¹, moving the atoms mostly along b, with 61% of its kinetic energy on Ba, 20% on O and 19% on Al. Under 40 cm⁻¹ the fit can be off by tens of cm⁻¹, and can hide a weak instability. A mode can be low because its atoms are heavy, so these shares needn't show which atom is held most loosely.", "At 600 K its phonons are strongly damped. Heat then also shifts their frequencies, which is left out, and can change the value by a third or more.", "A separate calculation of its harmonic spectrum, by frozen waves, found no imaginary mode at its own wavevectors.", "The remaining notes are on the crystal's structure and ground state.", "Another structure of this formula, one built by analogy with a form of SrAl₄O₇, in space group C2/c, lies 21 meV per atom below the crystal."]}, "run_times": {"this_property": ["Drawing of randomly displaced supercells: 2 s on 4 vCPUs (AMD EPYC).", "r²SCAN single point, 72 runs: from 7 s (72 atoms, 4 k-points) to 38 s (120 atoms, 2×2×2 k-mesh) on 16 vCPUs, summing to 15 min.", "r²SCAN single point, 2 runs (72 atoms, 3 k-points): 17 to 18 s each on 4 vCPUs (AMD EPYC).", "r²SCAN DFPT permittivity and Born charges with their ground state (24 atoms, 32 k-points, further k-points of its own for the field's response): 19 s on 16 vCPUs (AMD EPYC).", "phono3py and FourPhonon, phonon Boltzmann transport with three-phonon scattering and randomly sampled four-phonon processes, after a fit of force constants to given forces (24 atoms, 243 three-phonon q-points): 7.4 min on 16 vCPUs (AMD EPYC).", "Together these used 6.1 vCPU-hours."]}}